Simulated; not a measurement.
{"formula": "Na3CuSe2", "space_group": "R-3c", "property": "Bader charges", "method": {"name": "r²SCAN+rVV10, with Bader's analysis of the density", "program": "our DFT code", "known_error": "In our tests on over 100 crystals, our DFT code's and VASP's mean charges of an element differed by 0.01 e in the median, and by about 0.3 e at most, in perchlorates, where our DFT code's match a calculation with all the electrons."}, "notes": ["A Bader charge is not an oxidation state: in a salt it's usually smaller, and in an alloy it also counts how the atoms share the space.", "Our own script averages the atoms' charges, and gives any maximum of the density on a bond between two like atoms of a non-metal or metalloid to those atoms.", "The remaining notes are on the crystal's structure and ground state.", "r²SCAN+rVV10 puts Cu's and Ag's filled d levels too high, so such a compound's gap is typically 0.6 to 1.1 eV too narrow, and can close."], "values": {"mean_charges_e": {"Na": 0.84, "Cu": 0.06, "Se": -1.29}, "mean_basin_volumes_Å3": {"Na": 10.3, "Cu": 25.5, "Se": 45.1}}, "structure": {"cell": {"a": 7.78, "c": 16.779}, "sites": [["Na", "18e", 0.2836, 0, 0.25], ["Cu", "6b", 0, 0, 0], ["Se", "12c", 0, 0, 0.1331]], "relaxed_in": "r²SCAN+rVV10", "starting_structure": "a calculated one from the Alexandria database"}, "ground_state": {"method": "r²SCAN+rVV10", "program": "our DFT code", "energy_above_hull_meV_per_atom": 42, "magnetic_order": "none"}, "run_times": {"this_property": ["Our DFT code, r²SCAN+rVV10 single point with Bader charges (12 atoms, 175 k-points): 29 s on 4 vCPUs (Intel Xeon)."]}}